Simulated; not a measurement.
{"fragment": "H", "formula": "H", "covered_by": "Cl*, 11 in the cell, or 9.5 a nm²", "face": "NiSi₂(111)", "about": "Part of a network of reactions for the thermal atomic layer deposition of NiSi2 on itself. The slab was cut from the crystal at rev-vdW-DF2's lattice (a = 5.437 Å), and is 10.9 Å thick, with its lowest 50% of atoms held and Si outermost. In rev-vdW-DF2 it had the lowest surface energy of 18 endings of 9 low-index faces that aren't polar, each in its smallest cell, at chemical potentials midway between those of the film's equilibria with its two neighbouring solids. In rev-vdW-DF2's tests of this slab with Cl, CO and an adatom, a finer k-mesh than the energies' moved an energy of adsorption by up to 0.02 eV (2.5%), a wider cell (where the site was the same) by 0.009 eV (1.1%), and more held layers by 0.01 eV (1.2%), where the percentages are of those energies' mean size.", "method": "Plane-wave PAW DFT in our DFT code. rev-vdW-DF2 made the structures and vibrations, from starts that learned potentials proposed, and r²SCAN+rVV10, optB88-vdW and RPBE are single points on those structures. optB88-vdW is close kin to rev-vdW-DF2, so their agreement shows little. RPBE has no dispersion, so it binds large fragments too weakly, to the slab and to each other. A star marks what is adsorbed. Energies are electronic, with no zero-point energy unless they say so. PET-MAD ran with D3 dispersion. The slab is Ni36Si72, with its lowest 54 atoms held, in a cell of 1.15 nm² by 27.5 Å, with a dipole correction. Its k-mesh is 2×2 shifted for structures and 3×3 shifted for energies, which are extrapolated from a Gaussian smearing of 0.2 eV. Each energy had a search for lower electronic states. rev-vdW-DF2's also tested for a magnet, and the other methods have spin only where it found one. In a bond or a structure the slab's atoms are marked (s) and the layer's (l), and z is from the slab's highest atom under the layer alone. Atoms count as bonded within 1.22 times the sum of their covalent radii plus 0.1 Å, and hollows of different stacking aren't told apart. Wavenumbers are with the slab held still, so by the reduced mass the stretch of a bond to one of its atoms is too low, by up to about half where that atom is much the lighter. The layer is held still too, so the stretch of a heavy atom's bond to one of its light atoms can be several times too low. The layer's copies are spectators, and whatever the equation names is added to them. Every structure has that same count, which stay whole on the slab but are arranged anew, and its energy is taken against the layer alone, as its own search arranged it, which needn't be the lowest way. What is added can squeeze the spectators into the rest of a small cell, which can cost more than on a wide face at this coverage. Only a metal atom that is added, bare or in a complex, may bond to spectators, and not if one of its ligands is their like. Any other bond to one counts as another species, and so as another step. Whether such a layer would form, or last at a process's temperature, isn't tested here.", "the_layer_alone_in_rev-vdW-DF2": {"copies_by_their_bonds": {"Cl to 1 Si": 9, "Cl to 1 Ni and 1 Si": 2}, "it_rebuilds_the_face": "It moves atoms of the slab by up to about 1.1 Å."}, "known_errors": ["Against 9 binding energies of H, O and small molecules on Ru, Rh and Ir, derived from measurements, the mean absolute error was 0.33 eV (29% of the mean size) in rev-vdW-DF2, 0.49 (43%) in r²SCAN+rVV10, 0.33 (29%) in optB88-vdW and 0.29 (25%) in RPBE. In rev-vdW-DF2, all of them were too strong. RPBE's error is mostly that of NH₃ and two alkanes, which it binds too weakly or not at all. In rev-vdW-DF2, 7 differences between them of over 0.2 eV (0.61 on average) were 25% off, and 100% had the right sign. So rev-vdW-DF2 missed our pass mark (0.2 eV and 25%, with differences under 50% off and 85% right in sign). Trends between faces are barely tested. No measured case had a halogen, a precursor or a large ligand, or was on Mo or a compound.", "That check is of clean faces. Among spectators only two values were checked, water's binding among O on Ru and CO's barrier to burning among O on Rh (with 0.44 of a layer, against the measured 0.5), and the mean absolute error was 0.18 eV (20% of the mean size) in rev-vdW-DF2, 0.33 (37%) in r²SCAN+rVV10, 0.18 (21%) in optB88-vdW and 0.27 (30%) in RPBE. These are too few for a pass.", "A lower arrangement may exist. A fragment that is no step's reactant has seldom had such a start.", "Of 161 random states and tops on covered faces, a search twice as long from another seed found one lower by over 0.1 eV for 29 (18%), by 1.12 eV at most, and only a higher one for 25. It found one for 1 of the 2 that had none.", "In 14 random cases with no spin in the narrower cells, VASP's r²SCAN+rVV10 gave the saddles' heights over their two ends within 0.008 eV of this program's on average (1.0% of their mean size), and 0.04 eV at worst."], "search": "The learned potential PET-MAD relaxed 121 starts, and then 64 changes to the lowest. Some were set aside, as a spectator rose out of contact with the slab (6 starts); it bonded to a spectator (3 starts); one of the slab's atoms left its site (1 start). Another learned potential relaxed the lowest again. DFT relaxed 4 of the proposed structures.", "reaction": "0.5 H2(g) → H*", "its_energy_eV": {"covered": {"rev-vdW-DF2": -0.09, "r²SCAN+rVV10": -0.19, "optB88-vdW": -0.11, "RPBE": 0.04, "range": "0.23 eV, 214% of their mean size (0.10 eV without RPBE)", "signs": "differ, but only by RPBE's"}, "clean": {"rev-vdW-DF2": -0.28, "r²SCAN+rVV10": -0.42, "optB88-vdW": -0.3, "RPBE": -0.22}}, "rise_from_the_clean_face_eV": {"rev-vdW-DF2": 0.2, "r²SCAN+rVV10": 0.23, "optB88-vdW": 0.19, "RPBE": 0.26, "range": "0.07 eV, 32% of their mean size (0.04 eV without RPBE)", "signs": "agree"}, "in_rev-vdW-DF2": {"bonded": "H to 1 Ni and 1 Si", "bonded_on_the_clean_face": "H to 1 Si", "bonds_to_the_slab_Å": {"H1–Si(s)": [1.6], "H1–Ni(s)": [1.67]}, "bader_charge_e": -0.52, "work_function_eV": {"the_layer_alone": 5.68, "with_it": 5.58}, "wavenumbers_cm-1": "640 1073 1582", "to_the_nearest_spectators_Å": ["H1–Cl(l) 2.72", "H1–Cl(l) 2.78", "H1–Cl(l) 2.89"], "structure_Å": "H1 0.00 0.00 0.01; Ni(s) -0.77 0.16 -1.46; Si(s) 1.53 -0.33 0.33; Cl(l) 1.09 -2.38 0.75; Cl(l) 1.52 0.23 2.33; Cl(l) -0.99 2.37 1.34"}, "notes_on_the_results": {"doubts": ["H*, with the layer, moves an atom of the slab by about 1.37 Å, so it doesn't simply lie on the face as that was cut."]}, "run_times": ["a search for a fragment's layers with the learned potential PET-MAD (126 atoms): 3,204 s on 16 vCPUs (AMD EPYC).", "anneals by molecular dynamics, and relaxations with a learned potential, and not DFT (119 atoms): 71 s on one shared H100.", "relaxations with a learned potential, and not DFT, 2 runs (119 to 120 atoms): 1 s each on one shared H100.", "rev-vdW-DF2 relaxation of a slab in our DFT code, 9 runs (119 to 120 atoms): 81 to 132 s each on 16 vCPUs (AMD EPYC, Intel Xeon).", "rev-vdW-DF2 single point on a slab in our DFT code, with a search for lower electronic states, 3 runs (119 to 120 atoms): 62 to 462 s each on 16 vCPUs (AMD EPYC, Intel Xeon).", "a search for a fragment's poses with the learned potential PET-MAD (109 atoms): 85 s on 16 vCPUs (AMD EPYC).", "a search for a fragment's poses among spectators with the learned potential PET-MAD (120 atoms): 1,037 s on 16 vCPUs (Intel Xeon).", "r²SCAN+rVV10 single point on a slab in our DFT code, with a search for lower electronic states, 2 runs (119 to 120 atoms): 160 to 275 s each on 16 vCPUs (AMD EPYC).", "optB88-vdW single point on a slab in our DFT code, with a search for lower electronic states, 2 runs (119 to 120 atoms): 52 to 90 s each on 16 vCPUs (AMD EPYC).", "RPBE single point on a slab in our DFT code, with a search for lower electronic states, 2 runs (119 to 120 atoms): 39 to 66 s each on 16 vCPUs (AMD EPYC).", "rev-vdW-DF2 force constants of an adsorbate by finite differences in our DFT code (120 atoms): 91 s on 16 vCPUs (AMD EPYC)."]}